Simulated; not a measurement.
{"formula": "EuMn2As2", "space_group": "P-3m1", "property": "electric field gradients and quadrupole couplings", "method": {"name": "r²SCAN", "program": "dft", "known_error": "In our tests on 74 crystals, none a known magnet or with a U, 83 quadrupole couplings lay typically 10% from the measured ones, but small ones can be far off, and in four salts with nearly degenerate d orbitals Fe's Mössbauer splittings were mostly 1.6 to 3 times too large."}, "notes": ["The gradients are for atoms at rest. Vzz is the tensor's principal value of largest size. A coupling is the size of eQVzz/h, for the isotope's tabulated quadrupole moment Q (Stone, IAEA, INDC(NDS)-0833, 2021).", "Spin–orbit coupling is left out, which can move the gradients at and beside Eu. In our tests it moved some heavy elements' by next to nothing, and Bi's in Bi₂Se₃ by over half.", "We haven't compared a gradient at Eu with measurement, so the known error doesn't cover it.", "The remaining notes are on the crystal's structure and ground state.", "r²SCAN can make the volume of a compound of divalent Eu 5% too small.", "r²SCAN can give a metal moments that are too large, or that the real one lacks, and can choose the wrong order.", "r²SCAN's large moments on Mn made several metals' volumes over 5% too large in our tests."], "caution": "Some of these results are doubtful; see the notes after them.", "values": {"sites": {"Eu": {"Vzz_1e21_V_per_m2": -1.17, "asymmetry": 0.0, "isotope": "151Eu", "quadrupole_coupling_size_MHz": 25.5, "highest_NQR_line_MHz": 7.66}, "Mn": {"Vzz_1e21_V_per_m2": -1.45, "asymmetry": 0.0, "isotope": "55Mn", "quadrupole_coupling_size_MHz": 11.6, "highest_NQR_line_MHz": 3.48}, "As": {"Vzz_1e21_V_per_m2": -1.27, "asymmetry": 0.0, "Vzz_axis": "along c (towards a neighbouring Mn)", "isotope": "75As", "quadrupole_coupling_size_MHz": 9.54, "highest_NQR_line_MHz": 4.77}}}, "structure": {"cell": {"a": 4.256, "c": 7.079}, "sites": [["Eu", "1a", 0, 0, 0], ["Mn", "2d", "1/3", "2/3", 0.3804], ["As", "2d", "1/3", "2/3", 0.7361]], "relaxed_in": "r²SCAN", "starting_structure": "a calculated one from the Materials Project"}, "ground_state": {"method": "r²SCAN", "program": "dft", "energy_above_hull_meV_per_atom": 0, "magnetic_order": "ferrimagnetic", "kind_of_order_is_decided_in_this_method": false}, "notes_on_the_results": {"notes": ["By Löwdin's projections, As's p orbital along the axis of Vzz holds 1.42 electrons, and the two across it 1.43 each on average. These counts move charge from anions to cations, so they compare only between sites with like neighbours, and to about 0.03 electron. In our tests an imbalance of under 0.2 electron followed the gradient poorly.", "At Eu and Mn, a coarser mesh of k-points may change the gradient by up to a quarter, or by 0.04 × 10²¹ V/m² where it is small.", "The gradients are those of the magnetic state, whose order, uneven filling of the orbitals or slight distortion can give a site a gradient or an asymmetry that the structure's symmetry forbids. Where it makes a site's atoms differ, the largest is given. Vzz runs from −1.27 to −1.12 at As and from −1.45 to −1.13 at Mn. An NQR line leaves out the hyperfine field of that order, which would split it.", "The remaining notes are on the crystal's structure and ground state.", "The magnetic order is undecided, since the lowest states are too close to rank with confidence.", "In its magnetic order, a distortion shifts atoms by up to 0.02 Å, which is averaged out in the structure that is given.", "r²SCAN puts europium's filled 4f states too high, which often closes a gap, and then makes its magnetic order unreliable. In that functional the crystal's electrons nearly fill whole bands, so the real one may well be a semiconductor."]}, "run_times": {"this_property": ["r²SCAN single point with electric field gradients, 2 runs (5 atoms, spin-polarised): 57 s (2,025 k-points) and 1.9 min (4,356 k-points) on 16 vCPUs (AMD EPYC).", "r²SCAN single point (5 atoms, 1,176 k-points, spin-polarised): 2.1 min on 4 vCPUs (AMD EPYC).", "Together these used 54 vCPU-minutes."]}}